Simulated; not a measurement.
{"formula": "Ba2MnS3", "space_group": "Pnma", "property": "orbital make-up of the electronic states", "method": {"name": "r²SCAN+rVV10, with Löwdin's projections of the states", "program": "our DFT code", "known_error": "In our tests on 61 crystals, our DFT code and VASP agreed within 0.05 eV on a centre and 1 point on a share nine times in ten, but another choice of orbitals often changes a share by 10 to 60% of itself, and typically moves a centre by 0.1 eV, or by 0.3 for an early metal's d and 0.7 for a metal's p."}, "notes": ["Our DFT code projects the states on free atoms' orbitals, made orthogonal by Löwdin's method, and our own script averages over energy, so counts and shares are approximate.", "A shell's centre is the mean energy of the middle 80% of its filled states, over all its element's atoms, and its marks are the means around their 10% and 90% points. Its count includes its share of the bonds, so a formally empty shell has one too.", "Energies are from the valence-band top, and states are counted down to −12 eV, or −17 for Ba 5p and S 3p. A shell may have gaps between its marks, so its centre is a mean and needn't be a level. Weight in a distant band can pull a mark far out, and the centre too.", "The shares of the highest filled and the lowest empty state are means over any states that are degenerate with them. Those within 0.3 eV can differ, since a flatter band nearby can outweigh that state.", "The rest of the states lies in shells that aren't named, such as most elements' outer s, or in no orbital, as between the atoms. Most metals' empty p shells aren't projected on, so their neighbours' counts and shares take in part of that weight.", "The empty d shell of Ba is projected on for the shares, and not for the counts.", "The d shell of Ba is wide enough to take in part of the neighbours' states, so its weight in the filled states can be too high.", "These states are calculated without spin–orbit coupling, which would split Ba 5p.", "The remaining notes are on the crystal's structure and ground state.", "Without a U, the gap in r²SCAN+rVV10 of a compound with moments on an open d shell can be several times too narrow.", "r²SCAN+rVV10 can choose the wrong magnetic order, or give one to a crystal that really has none."], "structure": {"cell": {"a": 8.795, "b": 4.296, "c": 17.054}, "sites": [["Ba", "4c", 0.0817, 0.25, 0.2131], ["Ba", "4c", 0.2414, 0.25, 0.9556], ["Mn", "4c", 0.1267, 0.25, 0.6326], ["S", "4c", -0.0054, 0.25, 0.399], ["S", "4c", 0.1805, 0.25, 0.7708], ["S", "4c", 0.3718, 0.25, 0.5722]], "relaxed_in": "r²SCAN+rVV10", "starting_structure": "a measured one from the Crystallography Open Database"}, "values": {"filled_shells": {"Ba 5p": {"electrons_per_atom": 6.0, "centre_eV": -12.18, "lower_mark_eV": -13.0, "upper_mark_eV": -11.0}, "Mn 3d": {"electrons_per_atom": 5.4, "centre_eV": -2.33, "lower_mark_eV": -3.4, "upper_mark_eV": -0.5}, "S 3p": {"electrons_per_atom": 5.3, "centre_eV": -1.94, "lower_mark_eV": -3.5, "upper_mark_eV": -0.6}}, "shares_within_0.3_eV_of_the_valence_band_top_percent": {"S 3p": 63, "Mn 3d": 28, "Ba 5d": 5, "the rest": 4}, "shares_within_0.3_eV_of_the_conduction_band_bottom_percent": {"Ba 5d": 64, "Mn 3d": 21, "S 3p": 4, "the rest": 11}, "shares_of_the_highest_filled_state_percent": {"S 3p": 69, "Mn 3d": 24, "Ba 5d": 3, "the rest": 3}, "shares_of_the_lowest_empty_state_percent": {"Ba 5d": 75, "Mn 3d": 13, "S 3p": 2, "the rest": 9}}, "ground_state": {"method": "r²SCAN+rVV10", "program": "our DFT code", "energy_above_hull_meV_per_atom": 0, "magnetic_order": "antiferromagnetic"}, "notes_on_the_results": {"notes": ["The highest energy at which Ba 5p holds most of the states is −11.74 eV, with no empty range between that and the next filled states."]}, "run_times": {"this_property": ["Our DFT code, r²SCAN+rVV10 single point with density of states, 2 runs (48 atoms, 3×3×3 k-mesh, 196-point k-mesh for the density of states, spin-polarised): 6.9 to 8.7 min each on 16 vCPUs (Intel Xeon).", "Of these, the runs added for the analysis of the shells used 2.3 vCPU-hours.", "Of these, the runs added for the analysis of the band edges used 1.8 vCPU-hours."]}}